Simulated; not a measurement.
{"formula": "Fr2Hg3Sn2S8", "space_group": "P-1", "property": "electric field gradients and quadrupole couplings", "method": {"name": "r²SCAN+rVV10", "program": "dft", "known_error": "These runs use's own PAW data, which differ from the ground state's."}, "notes": ["The gradients are for atoms at rest. Vzz is the tensor's principal value of largest size. A coupling is the size of eQVzz/h, for the isotope's tabulated quadrupole moment Q (Stone, IAEA, INDC(NDS)-0833, 2021). A site's number counts its element's sites in the structure's order.", "Spin–orbit coupling is left out, which can move the gradients at and beside Hg and Sn. In our tests it moved some heavy elements' by next to nothing, and Bi's in Bi₂Se₃ by over half.", "The remaining notes are on the crystal's structure and ground state.", "Nearly all the compounds of Fr from which the hull is built are copies of like elements' compounds, so a missing competing phase is likelier than usual.", "The gap in r²SCAN+rVV10 is typically 20 to 30% too narrow, by our tests."], "caution": "Some of these results are doubtful; see the notes after them.", "structure": {"cell": {"a": 6.842, "b": 7.913, "c": 9.216, "alpha": 107.56, "beta": 92.98, "gamma": 109.14}, "sites": [["Fr", "2i", 0.39, 0.5454, 0.7551], ["Hg", "1a", 0, 0, 0], ["Hg", "2i", 0.1669, 0.9138, 0.6194], ["Sn", "2i", 0.2424, 0.8352, 0.2395], ["S", "2i", -0.0081, 0.7007, 0.0003], ["S", "2i", 0.1709, 0.6381, 0.3968], ["S", "2i", 0.2222, 0.1353, 0.3867], ["S", "2i", 0.4262, 0.1282, 0.8481]], "relaxed_in": "r²SCAN+rVV10", "starting_structure": "a guess, made by putting other elements into another crystal's structure, with its cell estimated from like compounds, by learned potentials and a fit to DFT's volumes"}, "values": {"sites": {"Fr": {"Vzz_1e21_V_per_m2": -5.85, "asymmetry": 0.55}, "Hg1": {"Vzz_1e21_V_per_m2": -72.0, "asymmetry": 0.19, "Vzz_axis": "along b (towards a neighbouring S)", "isotope": "201Hg", "quadrupole_coupling_size_MHz": 674, "highest_NQR_line_MHz": 339}, "Hg2": {"Vzz_1e21_V_per_m2": 49.3, "asymmetry": 0.39, "Vzz_axis": "at 85° to its shortest bond (to S)", "isotope": "201Hg", "quadrupole_coupling_size_MHz": 461, "highest_NQR_line_MHz": 236}, "Sn": {"Vzz_1e21_V_per_m2": 4.95, "asymmetry": 0.83}, "S1": {"Vzz_1e21_V_per_m2": -16.7, "asymmetry": 0.36, "isotope": "33S", "quadrupole_coupling_size_MHz": 28.1, "highest_NQR_line_MHz": 14.3}, "S2": {"Vzz_1e21_V_per_m2": -15.2, "asymmetry": 0.52, "isotope": "33S", "quadrupole_coupling_size_MHz": 25.5, "highest_NQR_line_MHz": 13.3}, "S3": {"Vzz_1e21_V_per_m2": 10.9, "asymmetry": 0.8, "isotope": "33S", "quadrupole_coupling_size_MHz": 18.3, "highest_NQR_line_MHz": 10.1}, "S4": {"Vzz_1e21_V_per_m2": -14.8, "asymmetry": 0.55, "isotope": "33S", "quadrupole_coupling_size_MHz": 24.9, "highest_NQR_line_MHz": 13.1}}}, "ground_state": {"method": "r²SCAN+rVV10", "program": "dft", "energy_above_hull_meV_per_atom": 0, "magnetic_order": "none"}, "notes_on_the_results": {"notes": ["We haven't compared a gradient at Fr, Hg1 and Hg2 with measurement, so the known error doesn't cover it.", "Where the asymmetry is near 1, Vzz's sign and axis say little."]}, "run_times": {"this_property": ["r²SCAN+rVV10 single point with electric field gradients (15 atoms, 100 k-points): 1.8 min on 4 vCPUs (Intel Xeon)."]}}